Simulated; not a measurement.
{"formula": "Cs3Bi2Br9", "space_group": "P-3m1", "property": "refractive index and optical absorption", "method": {"name": "r²SCAN+rVV10 by independent particles, moved to HSE06's gap, without excitons, local fields, phonons or spin–orbit coupling", "program": "dft", "known_error": "In our tests on 54 crystals with direct gaps over 1.2 eV, it missed the refractive index measured below the gap by 3% on average, while Abbe numbers were about a quarter too high, and absorption near the edge was often only half the measured."}, "notes": ["If p, d or f levels of Bi form a band edge, spin–orbit coupling mixes them, which can shrink the spread between polarisations.", "The onsets share the error of HSE06's gap. In our tests on 56 compounds of Tl, Pb or Bi, HSE06 without spin–orbit coupling missed the measured gap by 0.5 eV on average, and was usually too wide.", "The remaining notes are on the crystal's structure and ground state.", "Without spin–orbit coupling, the gap in r²SCAN+rVV10 of a compound of Pb, Bi or Po can be far wider than the real one, as it is in PbTe and Bi₂Te₃.", "With spin–orbit coupling a gap in r²SCAN+rVV10 is usually too narrow, so it needn't be nearer the real one than the gap without."], "caution": "Some of these results are doubtful; see the notes after them.", "values": {"refractive_index_at_long_wavelengths": 2.07, "electronic_permittivity": 4.28, "refractive_index_at_589_nm": 2.2, "refractive_index_at_589_nm_by_polarisation": {"across c": 2.19, "along c": 2.21}, "birefringence_at_long_wavelengths": 0.004, "birefringence_at_589_nm": 0.011, "abbe_number": 10, "onset_of_direct_absorption_at_1_per_μm_eV": 3.19, "onset_above_band_gap_eV": 0.07, "onset_of_direct_absorption_at_10_per_μm_eV": 3.51, "direct_absorption_at_589_nm_per_μm": 0, "efficiency_of_an_ideal_solar_cell_0.5_μm_thick_by_direct_absorption_percent": 2.7}, "structure": {"cell": {"a": 7.896, "c": 9.795}, "sites": [["Cs", "1a", 0, 0, 0], ["Cs", "2d", "1/3", "2/3", 0.3359], ["Bi", "2d", "1/3", "2/3", 0.8067], ["Br", "3e", 0.5, 0, 0], ["Br", "6i", 0.1638, 0.8362, 0.6591]], "relaxed_in": "r²SCAN+rVV10", "starting_structure": "a calculated one from the Materials Project"}, "measured": ["The measured optical gap is 2.58 eV, from a Tauc plot, at room temperature, by diffuse reflectance, on a powder, taken here to be of the form with space group P-3m1 (Krajewska et al., Chemical Science, 2021).", "Another published value of the optical gap is 2.84 eV, at the exciton peak, at room temperature, by spectroscopic ellipsometry, on a single crystal, taken here to be of the form with space group P-3m1 (Valastro et al., Advanced Optical Materials, 2024).", "A measured optical gap includes the effect of vibrations, which usually narrow it, by as much as 1 eV in the widest gaps. The exciton's binding lowers it too, and only some calculations include that. It can lie above a calculated one where the gap is indirect or forbidden, or where it is read from a Tauc plot, which depends on the kind of transition that is assumed."], "ground_state": {"method": "r²SCAN+rVV10", "program": "dft", "energy_above_hull_meV_per_atom": 0, "magnetic_order": "none"}, "notes_on_the_results": {"notes": ["Every transition is moved up by 0.37 eV, which makes the least direct gap 3.14 eV, as in HSE06. That is also its band gap, to within 0.02 eV.", "The transition across r²SCAN+rVV10's least direct gap, at Γ, is allowed: its Kane energy 2|p|²/m is 2.23 eV, as a mean over polarisations (0.00 across c and 6.7 along c).", "Some polarisation reaches 1 per μm at 3.15 eV, and at 3.43 eV all of them do, a spread of 0.28 eV. By axis, it is first reached at 3.43 eV across c and 3.15 eV along c.", "Up to 10 eV, the mean ε₂, smoothed by 0.1 eV, has peaks of 6.7 at 4.2 eV, 5.4 at 5.1 eV and 4.6 at 8.2 eV.", "Sunlight (AM1.5G) offers 1.3 mA/cm² above the band gap of 3.12 eV, of which a film 500 nm thick on a mirror, with no reflection at its front, absorbs 1.1. With only the radiative loss of a perfect absorber with that gap, a film's efficiency would be 2.7%.", "Spin–orbit coupling, which is left out, narrows the least direct gap by 0.74 eV, and may move the onsets by as much. The Abbe number would be lower, with the edge so near to blue light. A solar cell's efficiency could be far from this one.", "The remaining notes are on the crystal's structure and ground state.", "The crystal's relaxation began in space group C2/c with 28 atoms in the primitive cell, and ended within 0.03 Å of the higher symmetry of space group P-3m1."]}, "run_times": {"this_property": ["HSE06 single point with band energies (14 atoms, 18 k-points, bands at 4 k-points): 32 s on 16 vCPUs (AMD EPYC).", "r²SCAN+rVV10 single point with independent-particle optics (14 atoms, 36 k-points, 149 bands, k·p interpolation between the k-points): 59 s on 4 vCPUs (AMD EPYC).", "r²SCAN+rVV10 single point with independent-particle optics (14 atoms, 36 k-points, 1 k-point for the optics, 36 empty bands): 49 s on 4 vCPUs (AMD EPYC).", "Together these used 16 vCPU-minutes."]}}